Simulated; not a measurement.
{"formula": "Ti4AlSnN2", "space_group": "P-6m2", "property": "relaxed structure and formation energy", "method": {"name": "r²SCAN", "program": "dft", "known_error": "On compounds other than oxides and halides in our tests, it missed measured formation enthalpies by 0.06 eV per atom and volumes by 1.6% on average. Its competing phases and elements may have used any of our builds. Put on one zero, their energies agreed within 0.13 meV per atom in nine of ten, but about one magnetic run in fifty ended in another state."}, "notes": ["A learned potential took the relaxation's first steps, and DFT finished it. No distortion of lower symmetry was looked for, except any that an order of spins or orbitals brings, so the crystal may be unstable against one.", "The values with spin–orbit coupling rest on a further run, with no atom moved. All the others leave it out.", "The hull is built from a list of measured and predicted phases of these elements, in the same method. Most of those were relaxed by a learned potential and then loosely by DFT, which in a few left the potential's cell as it was.", "In our tests the cohesive energies of 22 transition metals missed by 0.4 eV per atom on average, and a compound carries its elements' errors in proportion.", "The states at the Fermi level are averaged over about 0.1 eV.", "A label such as Ti1 counts that element's sites, in the structure's order.", "Our list of phases has no other structure of this formula, so none was compared."], "values": {"formation_energy_eV_per_atom": -1.212, "energy_above_hull_meV_per_atom": 22, "cohesive_energy_eV_per_atom": 5.61, "band_gap_eV": 0.0, "states_at_fermi_level_per_eV_per_atom": 0.46, "unenhanced_sommerfeld_coefficient_mJ_per_K2_per_mol_of_atoms": 1.08, "density_g_per_cm3": 5.55, "volume_Å3_per_atom": 13.66, "magnetic_order": "none", "formation_energy_with_spin_orbit_eV_per_atom": -1.212, "band_gap_with_spin_orbit_eV": 0.0, "states_at_fermi_level_with_spin_orbit_per_eV_per_atom": 0.46, "dimensions_of_bonding": 3, "is_polar": false, "nearest_neighbours_Å": {"Ti–N": 2.09, "Ti–Al": 2.83, "Ti–Sn": 2.91}, "neighbours": {"Ti1": "3 N at 2.10 Å, 9 Ti (3 at 2.89 and 6 at 3.03 Å) and 3 Sn at 2.91 Å", "Ti2": "3 N at 2.09 Å, 3 Al at 2.83 Å and 9 Ti (3 at 2.89 and 6 at 3.03 Å)", "Al": "6 Ti at 2.83 Å and 6 Al at 3.03 Å [anticuboctahedron]", "Sn": "6 Ti at 2.91 Å and 6 Sn at 3.03 Å [anticuboctahedron]", "N": "6 Ti (3 at 2.09 and 3 at 2.10 Å) [NTi₆ octahedron]"}, "lowest_mixture_of_other_formulas": [{"formula": "AlTi4N3", "space_group": "P6_3/mmc", "share_of_atoms": 0.5, "formation_energy_eV_per_atom": -1.639, "structure_is_from": "the Materials Project"}, {"formula": "Ti2AlN", "space_group": "P6_3/mmc", "share_of_atoms": 0.25, "formation_energy_eV_per_atom": -1.288, "structure_is_from": "the Materials Project"}, {"formula": "Ti6Sn5", "space_group": "P6_3/mmc", "share_of_atoms": 0.172, "formation_energy_eV_per_atom": -0.397, "structure_is_from": "the Materials Project"}, {"formula": "Ti2Sn3", "space_group": "Cmce", "share_of_atoms": 0.078, "formation_energy_eV_per_atom": -0.303, "structure_is_from": "the Materials Project"}], "energy_above_that_mixture_meV_per_atom": 22}, "structure": {"cell": {"a": 3.033, "c": 13.717}, "sites": [["Ti", "2g", 0, 0, 0.3301], ["Ti", "2h", "1/3", "2/3", 0.1624], ["Al", "1a", 0, 0, 0], ["Sn", "1d", "1/3", "2/3", 0.5], ["N", "2i", "2/3", "1/3", 0.2454]], "relaxed_in": "r²SCAN", "before_relaxation": {"source": "a calculated one from the Open Quantum Materials Database", "space_group": "P-6m2", "cell": {"a": 3.046, "c": 13.695}, "sites": [["Ti", "2g", 0, 0, 0.3296], ["Ti", "2h", "1/3", "2/3", 0.1617], ["Al", "1a", 0, 0, 0], ["Sn", "1d", "1/3", "2/3", 0.5], ["N", "2i", "2/3", "1/3", 0.2449]]}}, "notes_on_the_results": {"notes": ["Through its 3 N, each Ti shares edges with 3 Ti, and corners with 9 Ti (Ti–N–Ti 92 to 179°). That count leaves out Al and Sn.", "The formation energy is relative to ω-Ti (lower in r²SCAN than its usual form), fcc Al, grey Sn and N₂ molecules.", "No lower state came from starting with parallel spins."]}, "run_times": {"relaxation_and_ground_state": ["The learned potential PET-MAD, first guess at the structure, which DFT may not use (8 atoms): 14 s on 4 vCPUs (AMD EPYC).", "r²SCAN single point, 5 runs (8 atoms): from 8 s (432 k-points, light settings) to 20 s (1,024 k-points) on 4 vCPUs (AMD EPYC), summing to 71 s.", "r²SCAN relaxation (8 atoms, 432 k-points, 6 steps): 21 s on 4 vCPUs (AMD EPYC).", "r²SCAN relaxation (8 atoms, 1,024 k-points, 4 steps): 11 s on 16 vCPUs (AMD EPYC).", "r²SCAN single point with band energies (8 atoms, 507 k-points, bands at 174 k-points): 24 s on 4 vCPUs (AMD EPYC).", "r²SCAN single point with density of states (8 atoms, 300 k-points, 2,400-point k-mesh for the density of states): 19 s on 4 vCPUs (AMD EPYC).", "r²SCAN+SOC single point with density of states (8 atoms, 300 k-points, 2,400-point k-mesh for the density of states): 18 s on 16 vCPUs (AMD EPYC).", "Together these used 18 vCPU-minutes."]}}